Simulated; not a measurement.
{"formula": "LuCu2", "space_group": "Imma", "property": "optical response and colour of a metal", "method": {"name": "r²SCAN", "program": "dft", "known_error": "In our tests on 21 metals, its reflectance near 633 nm missed the measured one by 4 percentage points in the median, but by 19 to 28 in copper, TiN and AuAl₂, and in an earlier test by 38 in VN."}, "notes": ["The spectrum is that of independent particles, without local fields or spin–orbit coupling. The free electrons' damping isn't calculated, but taken as 0.1 eV. The transitions between bands are smeared by 0.1 eV, and their lifetimes, which would smooth peaks and dips, are left out.", "A reflectance is a flat surface's at normal incidence, and the colour is that of its mirror reflection in daylight. They and ε are means over polarisations. The film is free-standing and has that mean ε, and the sunlight is AM1.5G. The sphere is far smaller than the wavelength, and a value for a range is a mean over photon energy.", "r²SCAN puts the filled d bands of Cu too high, so any transitions from them begin too low, in a true metal by some tenths of an eV.", "The lowest plasmon is taken as the first energy at which ε₁ rises through zero with an ε₂ under 2, or under 5 if that zero is sharp. The strongest peak of energy loss can lie far higher."], "caution": "The crystal's structure or ground state is in some doubt; see the notes after the results.", "values": {"unscreened_plasma_energy_of_free_electrons_eV": 5.03, "least_unscreened_plasma_energy_over_polarisations_eV": 4.2, "polarisation_of_plasmon_and_onset": "along a", "lowest_plasmon_eV": 6.19, "interband_onset_eV": null, "reflectance_percent": {"450 nm": 48, "550 nm": 69, "633 nm": 75, "650 nm": 75}, "permittivity_at_633_nm": {"ε1": -16, "ε2": 14}, "interband_ε2": {"0.5 eV": 88, "0.75 eV": 60, "1 eV": 47, "1.25 eV": 32, "1.5 eV": 24, "2 eV": 13, "3 eV": 9.2, "5 eV": 5.7}, "plasmonic_quality_−ε1/ε2_at_633_nm": 1.1, "colour_CIELAB": {"L*": 86, "a*": 1, "b*": 19, "C*": 19}, "sunlight_absorbed_by_an_opaque_piece_percent": 30, "daylight_through_a_10_nm_film_percent": 37, "width_of_hyperbolic_range_eV": 0.0, "absorption_of_a_small_sphere_in_water_um2_per_um3": {"400 to 700 nm": 25, "700 to 1350 nm": 3.4}, "mean_interband_ε2_from_800_to_2500_nm": 48}, "structure": {"cell": {"a": 4.231, "b": 6.594, "c": 7.133}, "sites": [["Lu", "4e", 0, 0.25, 0.0474], ["Cu", "8h", 0, 0.0533, 0.6648]], "relaxed_in": "r²SCAN", "starting_structure": "a calculated one from the Materials Project"}, "ground_state": {"method": "r²SCAN", "program": "dft", "energy_above_hull_meV_per_atom": 0, "magnetic_order": "none"}, "notes_on_the_results": {"notes": ["The free electrons' plasma energy is 5.03 eV (6.1 along a, 4.6 along b and 4.2 along c). The plasmon is given for light polarised along a, where the crystal conducts best. That polarisation's ε₁ first rises through zero at 2.63 eV, but with an ε₂ of 6.5 that is too damped to count as a plasmon. The lowest zero that is sharp, or has little loss, is the plasmon at 6.19 eV. By axis, the lowest plasmons are: 6.19 eV (a zero at 2.63 eV is too damped) along a, none under 8 eV along b and none under 8 eV along c.", "Up to 8 eV, the mean ε₂ of the transitions between bands has a local peak of 9.5 at 3.1 eV. For light polarised along a, the ε₂ of the transitions between bands is already over 1 at 0.3 eV, the lowest energy that is looked at, so no onset is given. A clear window, in which it stays under 1 just above the plasmon, is looked for only where the plasmon lies under 5 eV.", "At 633 nm, depending on the polarisation, it reflects 78% along a, 74% along b and 74% along c, a contrast of 5 points by the unrounded values.", "The absorption of a small sphere of it in water has no strong, clear peak between 0.5 and 5 eV, but rises to 85 μm² per μm³ by 5 eV. The sphere's plasmon needs ε₁ near −3.5 and a small ε₂.", "From 2.63 eV to 3.07 eV, ε₁ is negative for one polarisation and positive for another, and that is the widest of several such stretches. But to count as hyperbolic it has to be larger in size than ε₂ in both, and no such range is 0.05 eV wide. Within that stretch it comes nearest at 2.76 eV, where ε is 0.64 + 8.0i along a, −4.5 + 7.9i along b and −3.8 + 9.8i along c.", "The remaining notes are on the crystal's structure and ground state.", "Learned potentials relaxed some other structures of this formula and put them higher, and DFT didn't calculate them, so one may still be lower."]}, "run_times": {"this_property": ["r²SCAN single point with independent-particle optics (6 atoms, 576 k-points, 41 empty bands): 19 min on 4 vCPUs (AMD EPYC)."]}}